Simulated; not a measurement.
{"formula": "VP2O7", "space_group": "P-1", "property": "orbital make-up of the electronic states", "method": {"name": "r²SCAN+U (U = 1 eV on V), with Löwdin's projections of the states", "program": "our DFT code", "known_error": "In our tests on eleven compounds of Cr to Ni, VASP's U, which acts on other orbitals than our DFT code's, gave the d states 1 to 9 points more of the valence edge, in one made the lowest empty state another band's, and moved the d states' centre up by up to 0.4 eV and the anion's p down by up to 0.6 in the five where those were compared, while another choice of orbitals often changes a share by 10 to 60% of itself."}, "notes": ["Our DFT code projects the states on free atoms' orbitals, made orthogonal by Löwdin's method, and our own script averages over energy, so counts and shares are approximate.", "A shell's centre is the mean energy of the middle 80% of its filled states, over all its element's atoms, and its marks are the means around their 10% and 90% points. Its count includes its share of the bonds, so a formally empty shell has one too.", "What a shell has below the lowest energy that is counted, as in the 2s bands of N, O and F, is left out, so its count can be short.", "Energies are from the valence-band top, and states are counted down to −12 eV. A shell may have gaps between its marks, so its centre is a mean and needn't be a level. Weight in a distant band can pull a mark far out, and the centre too.", "The U lowers the filled states of the shell that it acts on and raises the empty ones, so these figures depend on its size.", "The shares of the highest filled and the lowest empty state are means over any states that are degenerate with them. Those within 0.3 eV can differ, since a flatter band nearby can outweigh that state.", "The rest of the states lies in shells that aren't named, such as most elements' outer s, or in no orbital, as between the atoms. Most metals' empty p shells aren't projected on, so their neighbours' counts and shares take in part of that weight.", "The remaining notes are on the crystal's structure and ground state.", "r²SCAN+U can choose the wrong magnetic order, or give one to a crystal that really has none.", "A U can give moments to a compound with one d electron that really has none, as it does the metal SrVO₃, and VO₂, whose ions really pair."], "caution": "The crystal's structure or ground state is in some doubt; see the notes after the results.", "values": {"filled_shells": {"V 3d": {"electrons_per_atom": 2.9, "centre_eV": -3.86, "lower_mark_eV": -7.7, "upper_mark_eV": -0.2}, "P 3p": {"electrons_per_atom": 1.1, "centre_eV": -6.5, "lower_mark_eV": -9.6, "upper_mark_eV": -3.2}, "O 2p": {"electrons_per_atom": 5.0, "centre_eV": -4.13, "lower_mark_eV": -7.9, "upper_mark_eV": -1.8}}, "shares_within_0.3_eV_of_the_valence_band_top_percent": {"V 3d": 61, "O 2p": 35, "P 3p": 1, "the rest": 3}, "shares_within_0.3_eV_of_the_conduction_band_bottom_percent": {"V 3d": 77, "O 2p": 19, "P 3p": 2, "the rest": 3}, "shares_of_the_highest_filled_state_percent": {"V 3d": 58, "O 2p": 38, "the rest": 3}, "shares_of_the_lowest_empty_state_percent": {"V 3d": 79, "O 2p": 15, "P 3p": 3, "the rest": 3}, "other_spins_edge_below_the_valence_band_top_eV": 1.23, "other_spins_edge_above_the_conduction_band_bottom_eV": 0.83, "top_and_bottom_have_opposite_spins": false}, "structure": {"cell": {"a": 6.095, "b": 6.15, "c": 7.891, "alpha": 103.02, "beta": 95.69, "gamma": 104.07}, "sites": [["V", "2i", 0.1956, 0.3652, 0.2231], ["P", "2i", 0.0371, 0.8161, 0.1907], ["P", "2i", 0.2525, 0.5134, 0.6662], ["O", "2i", 0.1277, 0.2564, 0.6718], ["O", "2i", 0.1227, 0.6736, 0.7611], ["O", "2i", 0.1228, 0.2159, 0.979], ["O", "2i", 0.1637, 0.0675, 0.2742], ["O", "2i", 0.1959, 0.6605, 0.1721], ["O", "2i", 0.2588, 0.5186, 0.4781], ["O", "2i", 0.4936, 0.5764, 0.773]], "relaxed_in": "r²SCAN+U (U = 1 eV on V)", "starting_structure": "a calculated one from the Open Quantum Materials Database"}, "ground_state": {"method": "r²SCAN+U", "program": "our DFT code", "energy_above_hull_meV_per_atom": 0, "magnetic_order": "ferromagnetic"}, "notes_on_the_results": {"notes": ["The remaining notes are on the crystal's structure and ground state.", "The electrons with a U may settle in several states, and this is the lowest that a search found in this cell."]}, "run_times": {"this_property": ["Our DFT code, r²SCAN+U single point with density of states (20 atoms, 100 k-points, 800-point k-mesh for the density of states, spin-polarised): 3.4 min on 16 vCPUs (Intel Xeon)."]}}